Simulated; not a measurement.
{"formula": "RbHgSbSe3", "space_group": "P2_1/c", "property": "surface energy and band edges", "of": {"face": "(0 1 0)", "termination": "half a plane of Sb, with 2 Se at 0.59 Å beneath it as cut"}, "method": {"name": "r²SCAN+rVV10 on a slab, with HSE06 for the band edges that are marked so", "program": "dft", "known_error": "In our tests on ten faces, ionisation energies were on average 0.4 eV off in HSE06 and 0.8 in r²SCAN, and up to 1.1 and 1.7 too low (MgO), and seven faces' affinities 0.3 and 0.4 eV off on average, and up to 0.9 and 1.2; the surface energy is untested."}, "notes": ["The cut leaves half of one plane on each side, and a face that ends in a whole plane can have very different values.", "The cut breaks 6.1 Rb–Se (3.63 to 3.89 Å) and 3.0 Sb–Se (2.63 Å) bonds per nm², for the two new faces together.", "The slab is bare and stoichiometric. A learned potential (PET-OMat) chose its cut and starting positions, from which r²SCAN+rVV10 relaxed it, with its middle held. A reconstruction may have been missed.", "The values leave out spin–orbit coupling.", "The remaining notes are on the crystal's structure and ground state.", "The gap in r²SCAN+rVV10 is typically 20 to 30% too narrow, by our tests."], "caution": "Some of these results are doubtful; see the notes after them.", "structure": {"cell": {"a": 7.716, "b": 11.276, "c": 8.885, "beta": 106.77}, "sites": [["Rb", "4e", 0.0083, 0.2364, 0.3786], ["Hg", "4e", 0.411, 0.7488, 0.4779], ["Sb", "4e", 0.4367, 0.0014, 0.2334], ["Se", "4e", 0.2241, 0.5504, 0.4558], ["Se", "4e", 0.2233, 0.5519, 0.9044], ["Se", "4e", 0.3647, 0.2295, 0.2165]], "relaxed_in": "r²SCAN+rVV10", "starting_structure": "a measured one from the Crystallography Open Database", "slab": {"atoms": 48, "thickness_A": 22.6, "surface_cell": {"a": 7.72, "b": 8.89, "gamma": 106.8}}}, "values": {"surface_energy_J_per_m2": 0.48, "ionisation_energy_eV": 5.62, "electron_affinity_eV": 4.31, "ionisation_energy_hse06_eV": 5.84, "electron_affinity_hse06_eV": 4.07, "gap_at_face_eV": 1.31, "tensile_surface_stress_averaged_over_directions_N_per_m": -0.2, "outer_atoms_move_out_from_slab_middle_A": {"Sb": -0.59}}, "ground_state": {"method": "r²SCAN+rVV10", "program": "dft", "energy_above_hull_meV_per_atom": 0, "magnetic_order": "none"}, "notes_on_the_results": {"notes": ["The surface energy isn't converged with thickness: a thinner slab gives 0.4 J/m².", "The surface stress isn't converged with thickness: a thinner slab gives 0.2 N/m.", "Another cut of this face gives 0.51 J/m².", "Another cut of this face gives 0.49 J/m²."]}, "run_times": {"this_property": ["The learned potential PET-OMat, first guess at the structure, which DFT may not use (24 atoms): 11 s on 4 vCPUs (AMD EPYC).", "The learned potential PET-OMat, screening and relaxations of candidate slabs, 3 runs (at most 128 atoms): from 81 s (1 face) to 14 min (14 faces) on 16 vCPUs (AMD EPYC), summing to 18 min.", "r²SCAN+rVV10 relaxation in a fixed cell, 12 runs (cell with vacuum): from 34 s (24 atoms, 6 k-points, 7 steps) to 5.1 min (72 atoms, 6 k-points, 8 steps) on 16 vCPUs, summing to 23 min.", "r²SCAN+rVV10 single point, 18 runs: from 9 s (24 atoms, 4 k-points, cell with vacuum) to 5.4 min (72 atoms, 6 k-points, cell with vacuum) on 16 vCPUs (Intel Xeon), summing to 18 min.", "r²SCAN+rVV10 single point, 3 runs (24 atoms): from 33 s (18 k-points) to 39 s (4 k-points, cell with vacuum) on 4 vCPUs (Intel Xeon), summing to 1.9 min.", "r²SCAN+rVV10 single point with band energies, 7 runs: from 14 s (24 atoms, 24 k-points, bands at 1 k-point) to 8.8 min (120 atoms, 4 k-points, bands at 14 k-points, cell with vacuum) on 16 vCPUs (Intel Xeon), summing to 25 min.", "r²SCAN+rVV10 single point with band energies (24 atoms, 12 k-points, bands at 1 k-point): 31 s on 4 vCPUs (Intel Xeon).", "HSE06 single point with band energies (24 atoms, 20 k-points, bands at 2 k-points): 57 s on 32 vCPUs (Intel Xeon).", "HSE06 single point, 6 runs (cell with vacuum): from 60 s (24 atoms, 4 k-points) to 3.4 min (48 atoms, 4 k-points) on 16 vCPUs (Intel Xeon), summing to 12 min.", "Together these used 26 vCPU-hours.", "These runs were for 6 cuts of its faces together."]}}